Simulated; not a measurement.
{"formula": "PbFePuO5", "space_group": "C2/c", "property": "orbital make-up of the electronic states", "method": {"name": "r²SCAN+U (U = 2.5 eV on Fe and 1 eV on Pu), with Löwdin's projections of the states", "program": "dft", "known_error": "We haven't tested it with a U on an f shell, and without a U another choice of orbitals often changes a share by 10 to 60% of itself, and typically moves a centre by 0.1 eV, or by 0.3 for an early metal's d and 0.7 for a metal's p."}, "notes": ["The DFT code projects the states on free atoms' orbitals, made orthogonal by Löwdin's method, and our own script averages over energy, so counts and shares are approximate.", "A shell's centre is the mean energy of the middle 80% of its filled states, over all its element's atoms, and its marks are the means around their 10% and 90% points. Its count includes its share of the bonds, so a formally empty shell has one too.", "What a shell has below the lowest energy that is counted, as in the 2s bands of N, O and F, is left out, so its count can be short.", "Energies are from the valence-band top, and states are counted down to −12 eV, or −17 for Pb 6s. A shell may have gaps between its marks, so its centre is a mean and needn't be a level. Weight in a distant band can pull a mark far out, and the centre too.", "The U lowers the filled states of the shell that it acts on and raises the empty ones, so these figures depend on its size.", "In reality the 5f states of Pu are much changed by spin–orbit coupling and by correlation, which are left out, so their figures are only a rough guide.", "The shares of the highest filled and the lowest empty state are means over any states that are degenerate with them. Those within 0.3 eV can differ, since a flatter band nearby can outweigh that state.", "The rest of the states lies in shells that aren't named, such as most elements' outer s, or in no orbital, as between the atoms. Most metals' empty p shells aren't projected on, so their neighbours' counts and shares take in part of that weight.", "The d shell of Pu is wide enough to take in part of the neighbours' states, so its weight in the filled states can be too high.", "These states are calculated without spin–orbit coupling, which would split Pb 6p.", "The remaining notes are on the crystal's structure and ground state.", "In our tests on oxides, the gap in r²SCAN with a U missed measured ones by 0.5 eV on average, and was about as often too wide as too narrow.", "r²SCAN+U can choose the wrong magnetic order, or give one to a crystal that really has none."], "caution": "The crystal's structure or ground state is in some doubt; see the notes after the results.", "structure": {"cell": {"a": 7.15, "b": 9.71, "c": 7.867, "beta": 114.24}, "sites": [["Pb", "4e", 0, 0.3278, 0.25], ["Fe", "4e", 0, 0.6847, 0.25], ["Pu", "4a", 0, 0, 0], ["O", "4e", 0, 0.0813, 0.25], ["O", "8f", 0.1066, 0.205, 0.6131], ["O", "8f", 0.1924, 0.4377, 0.9142]], "relaxed_in": "r²SCAN+U (U = 2.5 eV on Fe and 1 eV on Pu)", "starting_structure": "a calculated one from the Alexandria database"}, "values": {"filled_shells": {"Pb 6s": {"electrons_per_atom": 1.9, "centre_eV": -5.61, "lower_mark_eV": -7.3, "upper_mark_eV": -0.9}, "Pb 6p": {"electrons_per_atom": 0.8, "centre_eV": -3.15, "lower_mark_eV": -4.5, "upper_mark_eV": -1.4}, "Fe 3d": {"electrons_per_atom": 5.7, "centre_eV": -5.35, "lower_mark_eV": -6.6, "upper_mark_eV": -1.6}, "Pu 6d": {"electrons_per_atom": 1.6, "centre_eV": -3.72, "lower_mark_eV": -6.4, "upper_mark_eV": -1.7}, "Pu 5f": {"electrons_per_atom": 4.6, "centre_eV": -1.85, "lower_mark_eV": -3.4, "upper_mark_eV": -0.4}, "O 2p": {"electrons_per_atom": 4.8, "centre_eV": -2.53, "lower_mark_eV": -4.7, "upper_mark_eV": -0.9}}, "shares_within_0.3_eV_of_the_valence_band_top_percent": {"O 2p": 54, "Pu 5f": 30, "Pb 6s": 6, "Fe 3d": 5, "Pb 6p": 1, "Pu 6d": 1, "the rest": 3}, "shares_within_0.3_eV_of_the_conduction_band_bottom_percent": {"Pu 5f": 87, "O 2p": 6, "Fe 3d": 4, "the rest": 2}, "shares_of_the_highest_filled_state_percent": {"O 2p": 53, "Pu 5f": 29, "Pb 6s": 9, "Fe 3d": 4, "Pb 6p": 1, "the rest": 3}, "shares_of_the_lowest_empty_state_percent": {"Pu 5f": 75, "O 2p": 11, "Fe 3d": 8, "Pb 6p": 1, "the rest": 6}}, "ground_state": {"method": "r²SCAN+U", "program": "dft", "energy_above_hull_meV_per_atom": 133, "magnetic_order": "antiferromagnetic"}, "notes_on_the_results": {"notes": ["The remaining notes are on the crystal's structure and ground state.", "The ground state's moments on plutonium are the spins alone, without the orbital moments that spin–orbit coupling brings. The real moments on plutonium, and their order, may be quite different, or they may vanish.", "The electrons with a U may settle in several states, and this is the lowest that a search found in this cell."]}, "run_times": {"this_property": ["r²SCAN+U single point with density of states (32 atoms, 48 k-points, 432-point k-mesh for the density of states, spin-polarised): 2.2 min on 16 vCPUs (AMD EPYC)."]}}